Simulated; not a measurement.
{"formula": "La2Ni4AgSi3", "space_group": "P-4m2", "property": "relaxed structure and formation energy", "method": {"name": "r²SCAN", "program": "dft", "known_error": "On alloys and other crystals with few anions or none in our tests, it missed measured formation enthalpies by 0.05 eV per atom and volumes by 1.5% on average. Its competing phases and elements may have used any of our builds. Put on one zero, their energies agreed within 0.13 meV per atom in nine of ten, but about one magnetic run in fifty ended in another state."}, "notes": ["The hull is built from a list of measured and predicted phases of these elements, in the same method. Most of those were relaxed by a learned potential and then loosely by DFT, which in a few left the potential's cell as it was.", "In our tests the cohesive energies of 22 transition metals missed by 0.4 eV per atom on average, and a compound carries its elements' errors in proportion.", "The states at the Fermi level are averaged over about 0.1 eV.", "A label such as Ni1 counts that element's sites, in the structure's order.", "The formation energy is relative to double hcp La, ferromagnetic fcc Ni, fcc Ag and diamond Si.", "Our list of phases has no other structure of this formula, so none was compared."], "structure": {"cell": {"a": 4.166, "c": 9.631}, "sites": [["La", "2g", 0, 0.5, 0.246], ["Ni", "1a", 0, 0, 0], ["Ni", "1b", 0.5, 0.5, 0], ["Ni", "2g", 0, 0.5, 0.6423], ["Ag", "1c", 0.5, 0.5, 0.5], ["Si", "1d", 0, 0, 0.5], ["Si", "2g", 0, 0.5, 0.8833]], "relaxed_in": "r²SCAN", "before_relaxation": {"source": "a guess, made by putting other elements into a known structure and scaling its cell", "space_group": "P-4m2", "cell": {"a": 4.19, "c": 9.619}, "sites": [["La", "2g", 0, 0.5, 0.2535], ["Ni", "1a", 0, 0, 0], ["Ni", "1b", 0.5, 0.5, 0], ["Ni", "2g", 0, 0.5, 0.6277], ["Ag", "1c", 0.5, 0.5, 0.5], ["Si", "1d", 0, 0, 0.5], ["Si", "2g", 0, 0.5, 0.8759]]}}, "values": {"formation_energy_eV_per_atom": -0.587, "energy_above_hull_meV_per_atom": 84, "cohesive_energy_eV_per_atom": 4.92, "band_gap_eV": 0.0, "states_at_fermi_level_per_eV_per_atom": 0.67, "unenhanced_sommerfeld_coefficient_mJ_per_K2_per_mol_of_atoms": 1.57, "density_g_per_cm3": 7.0, "volume_Å3_per_atom": 16.71, "magnetic_order": "none", "dimensions_of_bonding": 3, "is_polar": false, "nearest_neighbours_Å": {"Ni–Si": 2.32, "Ni–Ag": 2.49, "La–Ni": 3.14}, "neighbours": {"La": "8 Ni (4 at 3.14 and 4 at 3.16 Å), 6 Si (4 at 3.20 and 2 at 3.21 Å) and 2 Ag at 3.21 Å [1 more Si at 3.49 Å]", "Ni1 and Ni2": "4 Si at 2.37 Å, 4 Ni at 2.95 Å and 4 La at 3.16 Å", "Ni3": "3 Si (1 at 2.32 and 2 at 2.49 Å), 2 Ag at 2.49 Å and 4 La at 3.14 Å", "Ag": "4 Ni at 2.49 Å, 4 Si at 2.95 Å and 4 La at 3.21 Å [distorted cuboctahedron]", "Si1": "4 Ni at 2.49 Å, 4 Ag at 2.95 Å and 4 La at 3.21 Å [distorted cuboctahedron]", "Si2": "5 Ni (1 at 2.32 and 4 at 2.37 Å) and 4 La at 3.20 Å [1 more La at 3.49 Å]"}, "shortest_distances_of_other_pairs_Å": {"Si–Si": 3.71}, "lowest_mixture_of_other_formulas": [{"formula": "LaNi2Si2", "space_group": "I4/mmm", "share_of_atoms": 0.328, "formation_energy_eV_per_atom": -0.778, "structure_is_from": "the Materials Project"}, {"formula": "LaNi5Si3", "space_group": "Cmcm", "share_of_atoms": 0.279, "formation_energy_eV_per_atom": -0.698, "structure_is_from": "Alexandria"}, {"formula": "La2Ni3Si2", "space_group": "P2_1/c", "share_of_atoms": 0.266, "formation_energy_eV_per_atom": -0.709}, {"formula": "La14Ag51", "space_group": "P-6", "share_of_atoms": 0.128, "formation_energy_eV_per_atom": -0.253, "structure_is_from": "the Materials Project"}], "energy_above_that_mixture_meV_per_atom": 84}, "notes_on_the_results": {"notes": ["DFT reaches this structure both by itself and after a learned potential has taken the relaxation's first steps. No distortion of lower symmetry was looked for, except any that an order of spins or orbitals brings, so the crystal may be unstable against one.", "No lower state came from starting with parallel or opposed spins. The first, coarse run had moments, which died in the relaxation."]}, "run_times": {"relaxation_and_ground_state": ["The learned potential PET-OMat, first guess at the structure, which DFT may not use (10 atoms): 7 s on 4 vCPUs (AMD EPYC).", "r²SCAN single point, 13 runs: from 10 s (10 atoms, 196 k-points, light settings) to 47 s (20 atoms, 98 k-points, spin-polarised, light settings) on 4 vCPUs (AMD EPYC), summing to 4.7 min.", "r²SCAN single point (20 atoms, 128 k-points, spin-polarised, light settings): 36 s on 16 vCPUs (AMD EPYC).", "r²SCAN relaxation, 2 runs (10 atoms, 256 k-points, spin-polarised, 5 steps): 17 to 27 s each on 16 vCPUs (AMD EPYC).", "r²SCAN relaxation, 2 runs (10 atoms, 100 k-points, spin-polarised, 6 steps): 39 to 46 s each on 4 vCPUs (AMD EPYC).", "r²SCAN single point with band energies (10 atoms, 256 k-points, bands at 144 k-points): 12 s on 16 vCPUs (AMD EPYC).", "Together these used 50 vCPU-minutes."]}}